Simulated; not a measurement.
{"material": "amorphous Hf₈₁Mg₁₉ oxide", "family": "amorphous high-κ oxides", "design": {"base": "Hf", "second": "Mg", "second_percent": 19, "third": null, "third_percent": 0, "fourth": null, "fourth_percent": 0, "nitrogen": 0}, "nominal_atomic_percent": {"Hf": 28.83, "Mg": 6.76, "O": 64.41}, "method": "The learned potential PET-MAD-S 1.6 cooled 6 melts of about 101 atoms (starting temperature 4300 to 4500 K) at 94 to 99 K/ps, with its pressure corrected to DFT's, to 45% of their starting temperature, and then to 300 K in a few ps. r²SCAN+rVV10 then relaxed each glass's atoms and volume at 0 K. Springs kept the hot anions from pairing. So fast a quench leaves more disorder than a real glass has, and the composition may really crystallise or unmix. VASP then calculated the cells in r²SCAN+rVV10 at one k-point, without spin. A cell counts as relaxed if no force is over 0.15 eV/Å. A learned potential proposes how the ions follow a strain or a field, and directions in which it slides are pinned. That can leave one cell's modulus a fifth too high. The moduli are Voigt's averages, an upper bound. Neighbours are counted within 1.32 times the cation's usual distance to its three nearest anions, and their means are over the cations. The mean bond length averages each kind of bond's median. The formation energy is from the elements' crystals and molecules, whose runs had their own cutoff and k-meshes, with no correction. The electrons' responses are plain r²SCAN's. The spectrum is of independent electrons on a finer mesh, with the empty bands raised by HSE06's shift. Tauc's line is fitted where α is 30,000 to 200,000 per cm, and no gap is given where it ends well below the cells' lowest transitions. The index is at 633 nm, from ε∞ in a finite field, with that spectrum's dispersion.", "check_against_measurements": {"summary": "Against measurements on dense films and bulk glasses of oxides and oxynitrides, this method's mean error, and its root-mean-square error in a change, were: density 1% low and 5% (45 cases); Young's modulus 18% low and 21% (29 cases); index 1% high and 3% (34 cases); dielectric constant κ 3% low and 37% (76 cases); Tauc gap 13% low and 23% (31 cases, and 1 with no value). Over amorphous materials of all sorts, they were 1% high and 2% for 50 bond lengths, and 1% high and 13% for 53 coordination numbers. No formation energy or thermal conductivity was compared.", "properties": {"density": {"bar": "met", "least_change_taken_as_resolved": "12%"}, "Young's modulus": {"bar": "missed, with an error in a change of 21% (23% among films), against a bar of 11% and 64% for predicting no change", "least_change_taken_as_resolved": "26%"}, "refractive index": {"bar": "missed, with an error in a change of 4.1% among films, against a bar of 3.5% and 19% for predicting no change", "least_change_taken_as_resolved": "7%"}, "dielectric constant κ": {"bar": "missed, with an error in a change of 37% (45% among films), against a bar of 15% and 90% for predicting no change", "least_change_taken_as_resolved": "57%"}, "Tauc gap": {"bar": "missed, with an error in a change of 23%, against a bar of 9% and 39% for predicting no change", "least_change_taken_as_resolved": "26%"}, "mean bond length": {"bar": "missed, with an error in a change of 2.7% among films, against a bar of 2% and 22% for predicting no change", "least_change_taken_as_resolved": "4%"}, "mean coordination number": {"bar": "missed, with an error in a change of 13% (15% among films), against a bar of 10% and 69% for predicting no change", "least_change_taken_as_resolved": "17%"}}}, "density_g_per_cm3": {"mean": 8.656, "standard_error": 0.04, "cells": 6}, "youngs_modulus_gpa": {"mean": 142.688, "standard_error": 7.19, "cells": 6}, "refractive_index": {"mean": 2.037, "standard_error": 0.006, "cells": 4}, "static_dielectric_constant": {"mean": 18.318, "standard_error": 0.703, "cells": 4}, "tauc_gap_ev": {"mean": 5.519, "standard_error": 0.067, "cells": 4}, "mean_coordination": {"mean": 6.098, "standard_error": 0.048, "cells": 6}, "mean_bond_length_angstrom": {"mean": 2.092, "standard_error": 0.005, "cells": 6}, "formation_energy_ev_per_atom": {"mean": -3.61, "standard_error": 0.009, "cells": 6}, "reuss_lower_bound_on_youngs_modulus_gpa": 131.173, "neighbours": {"Hf": {"O": {"number": 6.293, "median_distance_angstrom": 2.102}}, "Mg": {"O": {"number": 5.268, "median_distance_angstrom": 2.036}}, "O": {"Hf": {"number": 2.815, "median_distance_angstrom": 2.102}, "Mg": {"number": 0.555, "median_distance_angstrom": 2.036}}}, "spectrum": {"note": "Near and below the gap it includes the defect states that so fast a quench leaves.", "photon_energy_ev": [4.5, 5.0, 5.5, 6.0, 6.5, 7.0, 7.5, 8.0, 8.5], "epsilon_2": [0.0, 0.0, 0.016, 0.314, 1.121, 2.534, 3.94, 4.911, 5.222]}, "notes_on_the_results": {"remarks": ["HSE06's highest filled and lowest empty levels at Γ, which may be a defect's, lie 5.31, 5.52, 5.41, 5.70 eV apart in the cells. It puts the six levels on each side of the gap 1.11 eV further apart, on average, than r²SCAN does.", "Tauc's line is fitted to the cells' mean r²SCAN spectrum of independent electrons, raised by that much, where α is 30,000 to 200,000 cm⁻¹. α first reaches 10,000 cm⁻¹ at 5.75 eV and 100,000 cm⁻¹ at 6.35 eV.", "The cells' own indices are 2.032, 2.024, 2.044, 2.049, and those cells' mean density is 8.673 g/cm³."]}, "run_times": ["melt and quench on the learned potential PET-MAD-S 1.6 (with VASP's single points, to correct its pressure), 6 runs (99 to 101 atoms): 6,379 to 6,593 s each on 4 vCPUs (AMD EPYC).", "r²SCAN+rVV10 relaxation in VASP, 6 runs (99 to 101 atoms): 293 to 473 s each on 16 vCPUs (AMD EPYC, Intel Xeon).", "r²SCAN response to a field in VASP, 4 runs (99 to 101 atoms): 858 to 1,734 s each on 16 vCPUs (AMD EPYC, Intel Xeon).", "r²SCAN+rVV10 force constants in VASP, 4 runs (99 to 101 atoms): 627 to 842 s each on 16 vCPUs (AMD EPYC).", "r²SCAN+rVV10 elastic constants in VASP, 6 runs (99 to 101 atoms): 774 to 1,447 s each on 16 vCPUs (AMD EPYC, Intel Xeon).", "HSE06 levels in VASP, 4 runs (99 to 101 atoms): 290 to 336 s each on 16 vCPUs (AMD EPYC).", "r²SCAN optical spectrum in VASP, 4 runs (99 to 101 atoms): 483 to 778 s each on 16 vCPUs (AMD EPYC, Intel Xeon)."]}